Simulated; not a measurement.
{"formula": "CaCuF6", "space_group": "R-3m", "property": "plasma frequency and Fermi velocity", "method": {"name": "r²SCAN", "program": "The DFT code and BoltzTraP2 26.3.1", "known_error": "In our tests on 28 metals, its plasma frequencies missed the measured ones by 13% in the median and were mostly too high, most of all in the magnets Fe and FeSn, at 1.7 and 2.6 times the measured."}, "notes": ["BoltzTraP2 interpolated the bands from 288 irreducible k-points. The sums over the Fermi surface are at 300 K, without spin–orbit coupling. The plasma frequency is Drude's, unscreened. All electrons are taken to have one mean free path λ, which isn't calculated. Correlations that make electrons heavier are left out.", "These are the figures of the magnetic order that is given, and can change much with that order.", "The remaining notes are on the crystal's structure and ground state.", "Without a U, r²SCAN can turn an insulating oxide or halide with moments into a metal.", "r²SCAN can give a metal moments that are too large, or that the real one lacks, and can choose the wrong order."], "caution": "The crystal's structure or ground state is in some doubt; see the notes after the results.", "structure": {"cell": {"a": 7.038, "c": 6.371}, "sites": [["Ca", "3a", 0, 0, 0], ["Cu", "3b", 0, 0, 0.5], ["F", "18h", 0.117, 0.883, 0.677]], "relaxed_in": "r²SCAN", "starting_structure": "a calculated one from the Alexandria database"}, "values": {"plasma_frequency_eV": 2.0, "rms_fermi_velocity_1e5_m_per_s": 2.87, "resistivity_times_mean_free_path_1e-16_ohm_m2": 35.8, "lowest_plasma_frequency_eV": 1.69, "highest_plasma_frequency_eV": 2.51, "resistivity_times_mean_free_path_along_best_axis_1e-16_ohm_m2": 24.2, "resistivity_times_mean_free_path_along_worst_axis_1e-16_ohm_m2": 47.0, "spin_polarisation_of_current_percent": 100}, "ground_state": {"method": "r²SCAN", "program": "dft", "energy_above_hull_meV_per_atom": 68, "magnetic_order": "ferromagnetic", "kind_of_order_is_decided_in_this_method": false}, "notes_on_the_results": {"notes": ["The plasma frequency is 1.69 eV in the ab plane and 2.51 along c, with a root mean square of 2.00.", "The resistivity times λ is 47.0 × 10⁻¹⁶ Ω m² in the ab plane and 24.2 along c, with a harmonic mean of 35.8.", "The mean plasma frequency is 2.00 eV for the majority spin and 0.00 eV for the minority spin, which add in squares. In these sums the two spins have 0.21 and 0.00 states per eV and atom. With one relaxation time, the current's spin polarisation is 100%, in favour of the majority spin.", "The remaining notes are on the crystal's structure and ground state.", "Another structure of this formula, one from Alexandria in space group P-1, lies 8 meV per atom below the crystal.", "The magnetic order is undecided, since the lowest states are too close to rank with confidence.", "The Cu ions lie on a symmetry axis and, by a rough count from the net moment, may have their d level partly filled, and no run started from a Jahn–Teller distortion that alternates from ion to ion. So r²SCAN could have missed a gap that needs such a distortion, or an order of the orbitals or charges."]}, "run_times": {"this_property": ["r²SCAN single point with band energies, 3 runs (8 atoms, 1,152 k-points, spin-polarised): from 11 s (bands at 116 k-points) to 17 s (bands at 320 k-points) on 16 vCPUs (AMD EPYC), summing to 41 s.", "BoltzTraP2, band interpolation and Boltzmann transport, 2 runs (8 atoms, 2 bands): 2 s (288 irreducible k-points) and 3 s (116 irreducible k-points) on 4 vCPUs (AMD EPYC).", "Together these used 11 vCPU-minutes."]}}